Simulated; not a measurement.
{"formula": "Ba2PdGa2", "space_group": "C2/m", "property": "electric field gradients and quadrupole couplings", "method": {"name": "r²SCAN", "program": "our DFT code", "known_error": "In our tests on 74 crystals, 83 quadrupole couplings of various elements lay typically 10% from the measured ones, and within 25% four times in five, though small ones can be far off."}, "notes": ["The gradients are for atoms at rest. Vzz is the tensor's principal value of largest size. A coupling is the size of eQVzz/h, for the isotope's tabulated quadrupole moment Q (Stone, IAEA, INDC(NDS)-0833, 2021). A site's number counts its element's sites in the structure's order.", "The gradient at Pd is what is left of large parts that cancel. In our repeats of gradients over 0.3 × 10²¹ V/m² that passed our other checks, our DFT code's and VASP's sizes differed by over a quarter at 3 of 36 sites of Pd and 12 of 55 of Pt."], "caution": "Some of these results are doubtful; see the notes after them.", "values": {"sites": {"Ba1": {"Vzz_1e21_V_per_m2": 6.96, "asymmetry": 0.62, "isotope": "137Ba", "quadrupole_coupling_size_MHz": 39.7, "highest_NQR_line_MHz": 21.1}, "Ba2": {"Vzz_1e21_V_per_m2": -6.5, "asymmetry": 0.7, "isotope": "137Ba", "quadrupole_coupling_size_MHz": 37.1, "highest_NQR_line_MHz": 20.0}, "Pd": {"Vzz_1e21_V_per_m2": -6.68, "asymmetry": 0.31, "isotope": "105Pd", "quadrupole_coupling_size_MHz": 107, "highest_NQR_line_MHz": 31.4}, "Ga1": {"Vzz_1e21_V_per_m2": 2.9, "asymmetry": 0.65, "Vzz_axis": "at 65° to its shortest bond (to Pd)", "isotope": "69Ga", "quadrupole_coupling_size_MHz": 12.0, "highest_NQR_line_MHz": 6.41}, "Ga2": {"Vzz_1e21_V_per_m2": 6.09, "asymmetry": 0.53, "Vzz_axis": "along b", "isotope": "69Ga", "quadrupole_coupling_size_MHz": 25.2, "highest_NQR_line_MHz": 13.1}}}, "structure": {"cell": {"a": 12.575, "b": 4.359, "c": 11.949, "beta": 116.41}, "sites": [["Ba", "4i", 0.0101, 0, 0.1576], ["Ba", "4i", 0.1884, 0, 0.6132], ["Pd", "4i", 0.3048, 0, 0.1661], ["Ga", "4i", 0.2965, 0, 0.9428], ["Ga", "4i", 0.4904, 0, 0.6215]], "relaxed_in": "r²SCAN", "starting_structure": "a calculated one from the Alexandria database"}, "ground_state": {"method": "r²SCAN", "program": "our DFT code", "energy_above_hull_meV_per_atom": 74, "magnetic_order": "none"}, "notes_on_the_results": {"notes": ["By Löwdin's projections, Ga1's p orbital along the axis of Vzz holds 0.67 electrons, and the two across it 0.70 each on average; Ga2's p orbital along the axis of Vzz holds 0.63 electrons, and the two across it 0.76 each on average. These counts move charge from anions to cations, so they compare only between sites with like neighbours, and to about 0.03 electron. In our tests an imbalance of under 0.2 electron followed the gradient poorly.", "At Ba1, Ba2 and Pd, a coarser mesh of k-points may change the gradient by up to a quarter, or by 0.04 × 10²¹ V/m² where it is small."]}, "run_times": {"this_property": ["Our DFT code, r²SCAN single point with electric field gradients, 2 runs (10 atoms): 18 s (675 k-points) and 2.2 min (1,600 k-points) on 16 vCPUs.", "Our DFT code, r²SCAN single point (10 atoms, 384 k-points): 18 s on 16 vCPUs (AMD EPYC).", "Together these used 45 vCPU-minutes."]}}